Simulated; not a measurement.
{"formula": "Mo2P4O15", "space_group": "P2_1/c", "property": "refractive index and optical absorption", "method": {"name": "r²SCAN+U by independent particles, moved to HSE06's gap, without excitons, local fields, phonons or spin–orbit coupling", "program": "dft", "known_error": "We have no test on magnets, and in our tests on 54 other crystals with direct gaps over 1.2 eV, it missed the refractive index measured below the gap by 3% on average."}, "notes": ["In a magnet one shift for all transitions is crude, and those within an ion's own shell, which colour many such crystals, are missing.", "The onsets share the error of HSE06's gap. In our one test on a magnet of a 4d or 5d metal HSE06's gap was about 2 eV wider than the measured one, and in 44 magnetic insulators of 3d metals it missed by 0.7 eV on average.", "Coordinates of k are in the reciprocal axes of the conventional cell.", "The remaining notes are on the crystal's structure and ground state.", "The gap in r²SCAN+U may be too narrow, but a U on Mo or W can also open a gap in a crystal that is really a metal.", "r²SCAN+U can choose the wrong magnetic order, or give one to a crystal that really has none.", "A U can give moments to a compound with one d electron that really has none, as it does the metal SrVO₃, and VO₂, whose ions really pair."], "caution": "Some of these results are doubtful; see the notes after them.", "values": {"refractive_index_at_long_wavelengths": 1.75, "electronic_permittivity": 3.05, "refractive_index_at_589_nm": 1.78, "refractive_index_at_589_nm_by_polarisation": {"along a": 1.72, "perpendicular to the ab plane": 1.8, "along b": 1.83}, "birefringence_at_long_wavelengths": 0.1, "birefringence_at_589_nm": 0.111, "abbe_number": 28, "onset_of_direct_absorption_at_1_per_μm_eV": 3.38, "onset_above_band_gap_eV": 0.0, "onset_of_direct_absorption_at_10_per_μm_eV": 4.87, "direct_absorption_at_589_nm_per_μm": 0, "efficiency_of_an_ideal_solar_cell_0.5_μm_thick_by_direct_absorption_percent": 0.8}, "structure": {"cell": {"a": 8.351, "b": 6.698, "c": 10.941, "beta": 105.67}, "sites": [["Mo", "4e", 0.2995, 0.2434, 0.3432], ["P", "4e", 0.0831, 0.6257, 0.6214], ["P", "4e", 0.3187, 0.5533, 0.1003], ["O", "2a", 0, 0, 0], ["O", "4e", 0.0471, 0.2294, 0.8309], ["O", "4e", 0.1735, 0.714, 0.0585], ["O", "4e", 0.2054, -0.0027, 0.2147], ["O", "4e", 0.2597, 0.1004, 0.6791], ["O", "4e", 0.3304, 0.0276, 0.4747], ["O", "4e", 0.3428, 0.0627, 0.9404], ["O", "4e", 0.4734, 0.6651, 0.1737]], "relaxed_in": "r²SCAN+U (U = 2.7 eV on Mo)", "starting_structure": "a calculated one from the Alexandria database"}, "ground_state": {"method": "r²SCAN+U", "program": "dft", "energy_above_hull_meV_per_atom": 0, "magnetic_order": "antiferromagnetic"}, "notes_on_the_results": {"notes": ["Every transition is moved up by 0.41 eV, which makes the least direct gap 3.38 eV, as in HSE06. That is also its band gap.", "The transition across r²SCAN+U's least direct gap, at the zone-boundary point k = (0.5, 0, 0), is weak: its Kane energy 2|p|²/m is 0.03 eV, as a mean over polarisations. The first transition at that point whose mean Kane energy is 1 eV or more lies 2.47 eV higher.", "The polarisations' onsets lie close together: their spread, from where one reaches 1 per μm to where all do, is 0.06 eV.", "Up to 10 eV, the mean ε₂, smoothed by 0.1 eV, has peaks of 0.29 at 4.0 eV, 2.5 at 5.8 eV, 2.2 at 6.9 eV and 2.1 at 8.4 eV.", "HSE06 can hold up moments and open a false gap in a compound of a 4d or 5d metal that is really a metal, as many ruthenates and molybdates are."]}, "run_times": {"this_property": ["HSE06 single point with band energies, 2 runs (42 atoms, 12 k-points, bands at 7 k-points, spin-polarised): 2.1 to 2.3 min each on 16 vCPUs (AMD EPYC).", "PBEsol+U single point, 2 runs (42 atoms, 9 k-points, spin-polarised): 28 to 29 s each on 4 vCPUs (AMD EPYC).", "PBEsol+U search for the lowest filling of the orbitals (42 atoms, 9 k-points, spin-polarised, light settings): 92 s on 4 vCPUs (AMD EPYC).", "r²SCAN+U single point with independent-particle optics (42 atoms, 72 k-points, 36-point k-mesh for the optics, 284 bands, k·p interpolation between the k-points, spin-polarised): 3.4 min on 16 vCPUs (AMD EPYC).", "r²SCAN+U single point with independent-particle optics (42 atoms, 72 k-points, 1 k-point for the optics, 86 empty bands, spin-polarised): 2.9 min on 16 vCPUs (AMD EPYC).", "Together these used 3.0 vCPU-hours."]}}